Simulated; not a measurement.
{"formula": "Gd2TiO5", "space_group": "P2_1/c", "property": "electronic permittivity and Born charges", "method": {"name": "HSE06 perturbation theory, with the ions held, on the structure from r²SCAN, in its magnetic order", "program": "dft", "known_error": "In our tests of HSE06 on 15 magnetic insulators, beside four in which it gave no value or didn't finish, the electronic permittivity was typically 6% from the measured one, and no crystal's mean error was much over 10%, except in two compounds of Eu, whose values were 20 and 51% too high."}, "notes": ["The indices and the reflectance, at normal incidence, hold well below the gap and above the vibrations, and the polarisability is by Clausius and Mossotti's relation. A single permittivity is a mean over directions, and the single index and the reflectance follow from the mean electronic permittivity. The principal indices are listed lowest first, and the birefringence is their spread.", "Tensors have x along a and y in the plane of a and b, and a Born tensor is that of the atom at its site's listed position, with a row for each direction of the field. An element's sites are numbered in the structure's order.", "The structure's stability wasn't tested in HSE06.", "The remaining notes are on the crystal's structure and ground state.", "In a wide-gap oxide of Ti, V, Nb, Ta, Mo or W, the gap in r²SCAN is typically 0 to 15% below the measured edge of absorption, by our tests.", "r²SCAN can choose the wrong magnetic order, or give one to a crystal that really has none."], "caution": "The crystal's structure or ground state is in some doubt; see the notes after the results.", "structure": {"cell": {"a": 9.495, "b": 7.067, "c": 6.916, "beta": 97.53}, "sites": [["Gd", "4e", 0.0316, 0.1194, 0.228], ["Gd", "4e", 0.3489, 0.1442, 0.9716], ["Ti", "4e", 0.2992, 0.6027, 0.9733], ["O", "4e", 0.1035, 0.1198, 0.9134], ["O", "4e", 0.107, 0.6439, 0.9638], ["O", "4e", 0.2803, 0.0711, 0.2722], ["O", "4e", 0.3604, 0.0697, 0.653], ["O", "4e", 0.4042, 0.6815, 0.4821]], "relaxed_in": "r²SCAN", "starting_structure": "a calculated one from the Alexandria database"}, "values": {"electronic_permittivity": 3.82, "refractive_index": 1.95, "principal_refractive_indices": [1.886, 1.97, 2.002], "birefringence": 0.116, "reflectance_below_the_gap": 0.104, "electronic_polarisability_Å3_per_formula_unit": 13.3, "electronic_permittivity_tensor": [[3.74, 0, 0.16], [0, 4.01, 0], [0.16, 0, 3.7]], "born_charges_e": [{"site": "Gd1", "mean": 3.78, "tensor": [[3.39, -0.26, 0.27], [0.08, 3.92, 0.2], [0.28, 0.26, 4.04]]}, {"site": "Gd2", "mean": 4.18, "tensor": [[4.26, -0.1, -0.03], [0.07, 4.24, 0.23], [-0.17, 0.06, 4.05]]}, {"site": "Ti", "mean": 3.92, "tensor": [[3.84, 0.6, 0.48], [0.24, 4.67, 0.05], [0.62, 0.12, 3.27]]}, {"site": "O1", "mean": -2.55, "tensor": [[-2.53, -0.21, -0.19], [-0.35, -2.55, 0.12], [-0.18, 0.09, -2.57]]}, {"site": "O2", "mean": -2.21, "tensor": [[-3.07, 0.38, -0.22], [0.6, -1.75, -0.01], [-0.23, -0.03, -1.82]]}, {"site": "O3", "mean": -2.29, "tensor": [[-1.78, 0.09, -0.03], [-0.05, -2.28, 0.76], [0.04, 0.91, -2.8]]}, {"site": "O4", "mean": -2.29, "tensor": [[-1.24, -0.31, -0.11], [-0.27, -2.65, -0.8], [-0.11, -0.91, -2.98]]}, {"site": "O5", "mean": -2.55, "tensor": [[-2.87, 1.0, -0.18], [1.08, -3.59, 0.12], [-0.26, 0.09, -1.19]]}]}, "ground_state": {"method": "r²SCAN", "program": "dft", "energy_above_hull_meV_per_atom": 48, "magnetic_order": "antiferromagnetic", "kind_of_order_is_decided_in_this_method": false}, "notes_on_the_results": {"notes": ["The remaining notes are on the crystal's structure and ground state.", "The crystal lies 48 meV per atom above another structure of this formula, one from the Materials Project in space group Pnma.", "The magnetic order is undecided, since the lowest states are too close to rank with confidence."]}, "run_times": {"this_property": ["HSE06 single point (32 atoms, 6 k-points, spin-polarised): 1.9 min on 16 vCPUs (Intel Xeon).", "HSE06 DFPT permittivity and Born charges with their ground state (32 atoms, 6 k-points, further k-points of its own for the field's response, spin-polarised): 5.5 min on 32 vCPUs (AMD EPYC).", "Together these used 3.4 vCPU-hours."]}}